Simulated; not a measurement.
{"formula": "Rb2S", "space_group": "Pnma", "property": "phonon spectrum", "method": {"name": "harmonic phonons by finite displacements in r²SCAN+rVV10", "program": "The DFT code for the forces and phonopy 4.13 for the interpolation, with our own scripts for the force constants and sums", "known_error": "In our tests of r²SCAN on insulators without moments, the highest optical frequency at Γ, without any longitudinal shift, was typically 1.3% from the measured one (91 crystals) and the entropy at 298 K 1.2% (62), with nine in ten within about 6 and 4%, but one soft polar mode was 30% too low."}, "notes": ["The force constants are from frozen waves at 8 distinct wavevectors, on a superlattice that is at least 10 Å across.", "The LO–TO splitting is from Born charges and ε∞ found by perturbation theory with r²SCAN.", "The optical frequencies at Γ are without the shift of the longitudinal modes.", "The sums over the modes are given whether or not the crystal survives to each temperature, and leave out anharmonicity and thermal expansion.", "An instability between the calculated wavevectors could be missed, as could a weak one to a uniform strain.", "The Debye temperature is that of a Debye spectrum with the same mean frequency, and can lie far from the usual one, which rests on the sound waves.", "The dispersion's lines are in the reciprocal axes of the conventional cell, and run from Γ up to the wave that doubles the primitive cell. A point with * is interpolated, which is least sure for the lowest branches, and can make a real mode imaginary. At ζ = 0 the longitudinal modes have their shift for that direction.", "Wavevectors q are in the reciprocal axes of the conventional cell.", "The remaining notes are on the crystal's structure and ground state.", "The gap in r²SCAN+rVV10 is typically 20 to 30% too narrow, by our tests."], "values": {"has_imaginary_modes": false, "highest_frequency_cm-1": 229, "optical_frequencies_at_gamma_cm-1": [34, 47, 47, 48, 53, 55, 58, 64, 64, 69, 69, 70, 74, 77, 78, 79, 85, 89, 96, 100, 103, 130, 134, 140, 153, 153, 153, 155, 165, 176, 179, 199, 200], "highest_longitudinal_frequency_at_gamma_cm-1": 229, "frequencies_at_zone_boundary_cm-1": {"q = (0, 0, 1/2)": [21, 21, 28, 28, 47, 47, 57, 57, 59, 59, 64, 64, 64, 64, 74, 74, 78, 78, 85, 85, 88, 88, 97, 97, 131, 131, 153, 153, 155, 155, 158, 158, 185, 185, 220, 220], "q = (1/2, 1/2, 0)": [30, 30, 30, 30, 54, 54, 54, 54, 60, 60, 60, 60, 71, 71, 71, 71, 86, 86, 86, 86, 101, 101, 101, 101, 138, 138, 138, 138, 173, 173, 173, 173, 182, 182, 182, 182], "q = (1/2, 0, 0)": [31, 31, 32, 32, 40, 40, 52, 52, 57, 57, 59, 59, 62, 62, 66, 66, 74, 74, 77, 77, 86, 86, 108, 108, 138, 138, 153, 153, 155, 155, 170, 170, 187, 187, 207, 207], "q = (1/2, 0, 1/2)": [33, 33, 34, 34, 46, 46, 48, 48, 59, 59, 61, 61, 63, 63, 74, 74, 77, 77, 78, 78, 87, 87, 90, 90, 139, 139, 153, 153, 155, 155, 161, 161, 194, 194, 210, 210], "q = (1/2, 1/2, 1/2)": [34, 34, 34, 34, 52, 52, 52, 52, 58, 58, 58, 58, 70, 70, 70, 70, 83, 83, 83, 83, 103, 103, 103, 103, 138, 138, 138, 138, 170, 170, 170, 170, 185, 185, 185, 185], "q = (0, 1/2, 1/2)": [40, 40, 50, 50, 51, 51, 53, 53, 57, 57, 61, 61, 69, 69, 74, 74, 82, 82, 86, 86, 97, 97, 100, 100, 136, 136, 139, 139, 168, 168, 171, 171, 178, 178, 192, 192], "q = (0, 1/2, 0)": [44, 44, 44, 44, 50, 50, 55, 55, 58, 58, 63, 63, 70, 70, 74, 74, 87, 87, 88, 88, 92, 92, 105, 105, 135, 135, 139, 139, 163, 163, 176, 176, 180, 180, 188, 188]}, "dispersion_cm-1": {"(ζ, 0, 0)": {"ζ = 0": [0, 0, 0, 34, 47, 48, 49, 53, 55, 58, 64, 64, 69, 69, 70, 74, 77, 78, 79, 85, 89, 96, 100, 103, 134, 140, 153, 153, 153, 155, 165, 176, 179, 185, 199, 215], "ζ = 1/4*": [17, 17, 26, 36, 42, 43, 52, 53, 55, 58, 59, 63, 64, 69, 70, 72, 74, 77, 78, 81, 87, 88, 104, 106, 136, 139, 152, 153, 154, 155, 168, 175, 180, 188, 201, 213], "ζ = 1/2": [31, 31, 32, 32, 40, 40, 52, 52, 57, 57, 59, 59, 62, 62, 66, 66, 74, 74, 77, 77, 86, 86, 108, 108, 138, 138, 153, 153, 155, 155, 170, 170, 187, 187, 207, 207]}, "(0, ζ, 0)": {"ζ = 0": [0, 0, 0, 34, 47, 47, 48, 53, 55, 58, 64, 64, 69, 69, 70, 77, 78, 79, 80, 85, 89, 96, 100, 103, 130, 134, 140, 153, 153, 155, 165, 176, 179, 199, 200, 216], "ζ = 1/4*": [24, 27, 42, 42, 47, 48, 53, 55, 57, 59, 64, 65, 67, 71, 74, 76, 81, 83, 86, 87, 91, 98, 99, 102, 133, 134, 138, 154, 159, 160, 160, 177, 177, 189, 191, 209], "ζ = 1/2": [44, 44, 44, 44, 50, 50, 55, 55, 58, 58, 63, 63, 70, 70, 74, 74, 87, 87, 88, 88, 92, 92, 105, 105, 135, 135, 139, 139, 163, 163, 176, 176, 180, 180, 188, 188]}, "(0, 0, ζ)": {"ζ = 0": [0, 0, 0, 34, 47, 48, 49, 53, 55, 58, 64, 64, 69, 69, 70, 74, 77, 78, 84, 85, 89, 96, 100, 103, 130, 134, 147, 153, 153, 153, 155, 165, 179, 199, 200, 229], "ζ = 1/4*": [11, 14, 27, 30, 40, 48, 54, 55, 58, 60, 61, 64, 68, 71, 72, 73, 74, 77, 82, 85, 89, 92, 95, 104, 130, 133, 151, 153, 153, 154, 155, 163, 181, 191, 210, 227], "ζ = 1/2": [21, 21, 28, 28, 47, 47, 57, 57, 59, 59, 64, 64, 64, 64, 74, 74, 78, 78, 85, 85, 88, 88, 97, 97, 131, 131, 153, 153, 155, 155, 158, 158, 185, 185, 220, 220]}}, "density_of_states": {"bin_width_cm-1": 20, "percent_of_modes": [1, 8, 19, 20, 15, 4, 7, 7, 10, 7, 3, 0]}, "mean_frequency_cm-1": 99, "mean_frequency_by_element_cm-1": {"Rb": 73, "S": 151}, "debye_temperature_of_the_mean_frequency_K": 190, "widest_gap_cm-1": 22, "branch_groups": [{"branches": 24, "range_cm-1": [0, 108], "kinetic_energy_percent": {"Rb": 93}}, {"branches": 12, "range_cm-1": [130, 229], "kinetic_energy_percent": {"S": 86, "Rb": 14}}], "zero_point_energy_meV_per_atom": 18.4, "vibrational_free_energy_meV_per_atom": {"50 K": 16, "100 K": 8, "200 K": -24, "298 K": -68, "600 K": -246, "1000 K": -542}, "vibrational_entropy_J_per_K_mol_atoms": {"50 K": 10.0, "100 K": 22.3, "200 K": 37.8, "298 K": 47.4, "600 K": 64.6, "1000 K": 77.3}, "isochoric_heat_capacity_J_per_K_mol_atoms": {"50 K": 14.1, "100 K": 20.6, "200 K": 23.7, "298 K": 24.4, "600 K": 24.8, "1000 K": 24.9}, "isochoric_specific_heat_at_298_K_J_per_g_K": 0.36, "mean_on_site_force_constant_N_per_m": {"Rb": 32, "S": 47}, "rms_displacement_along_one_axis_at_298_K_Å": {"Rb": 0.174, "S": 0.161}, "rms_displacement_along_one_axis_at_0_K_Å": {"Rb": 0.057, "S": 0.066}, "rms_displacement_by_axis_at_298_K_Å": {"Rb": {"a": 0.18, "b": 0.175, "c": 0.167}, "S": {"a": 0.168, "b": 0.158, "c": 0.155}}}, "measured": ["Measured on Rb2S (cubic, Fm-3m): standard entropy 134 J/(mol K) (298 K).", "Measured on Rb2S (Fm-3m): standard entropy 134 J/(mol K)."], "structure": {"cell": {"a": 8.141, "b": 5.066, "c": 9.916}, "sites": [["Rb", "4c", 0.0254, 0.25, 0.1759], ["Rb", "4c", 0.1501, 0.25, 0.5743], ["S", "4c", 0.2473, 0.25, 0.889]], "relaxed_in": "r²SCAN+rVV10", "starting_structure": "a calculated one from the Materials Project"}, "ground_state": {"method": "r²SCAN+rVV10", "program": "dft", "energy_above_hull_meV_per_atom": 0, "magnetic_order": "none"}, "notes_on_the_results": {"notes": ["The zone's boundary is listed only where a wave doubles the cell. The softest mode there has 85% of its kinetic energy on Rb and 15% on S, and moves the atoms mostly along b."]}, "run_times": {"this_property": ["r²SCAN+rVV10 single point (12 atoms, 64 k-points): 27 s on 4 vCPUs (Intel Xeon).", "r²SCAN+rVV10 single point, 50 runs: from 6 s (12 atoms, 64 k-points) to 30 s (24 atoms, 32 k-points) on 16 vCPUs, summing to 14 min.", "r²SCAN DFPT permittivity and Born charges with their ground state (12 atoms, 54 k-points, further k-points of its own for the field's response): 78 s on 4 vCPUs (AMD EPYC).", "phonopy, phonon spectrum and thermal properties from given force constants (12 atoms): 2 s on 4 vCPUs (AMD EPYC).", "phonopy, phonon density of states from given force constants (12 atoms): 2 s on 4 vCPUs (AMD EPYC).", "phonopy, phonon dispersion from given force constants (12 atoms): 2 s on 4 vCPUs (AMD EPYC).", "Together these used 3.9 vCPU-hours."]}}